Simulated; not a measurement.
{"formula": "WS2", "space_group": "P6_3/mmc", "property": "one free layer's structure and bands, and the energy to peel it off the crystal", "method": {"name": "r²SCAN+rVV10, with HSE06 for the gap that is marked so", "program": "dft", "known_error": "In our tests its exfoliation energies lay within the wide scatter of measurements for three crystals and 35% under the one measurement for a fourth, the gaps of 11 monolayers were on average a fifth narrower than tunnelling spectra give on a substrate (which itself narrows them), and the ionisation energies of three dichalcogenides were within 0.15 eV of the usual values on a substrate, so that with the narrow gaps their affinities came out 0.4 to 0.6 eV too large, while wide-gap BN's ionisation energy was 1.5 eV too small. Those tests were all without HSE06."}, "notes": ["The layer's other figures leave out spin–orbit coupling.", "The shortest contact between the crystal's layers is S–S.", "The layer was relaxed with about 14 Å of vacuum between its images, keeping its symmetry, and wasn't tested for distortions or unstable vibrations. Its cell is converged to about 0.3% by its stress, with any steps made between relaxations in fixed cells.", "The space group and the ground state are the bulk crystal's, as are the sizes of the errors in the later notes, though their warnings about the method hold for the layer too.", "The remaining notes are on the crystal's structure and ground state.", "The gap in r²SCAN+rVV10 is typically 20 to 30% too narrow, by our tests."], "caution": "Some of these results are doubtful; see the notes after them.", "structure": {"free_layer": {"layer_group_in_its_standard_setting": "p-6m2", "cell": {"a": 3.17, "b": 3.17, "gamma": 120.0}, "columns": ["element", "x", "y", "height_Å"], "atoms": [["W", 0.3333, 0.6667, 0.0], ["S", 0.0, 0.0, -1.562], ["S", 0.0, 0.0, 1.562]], "relaxed_in": "r²SCAN+rVV10"}, "bulk_crystal": {"cell": {"a": 3.17, "c": 12.492}, "sites": [["W", "2c", "1/3", "2/3", 0.25], ["S", "4f", "1/3", "2/3", 0.6249]], "relaxed_in": "r²SCAN+rVV10", "starting_structure": "a measured one from the Crystallography Open Database"}}, "values": {"exfoliation_energy_meV_per_Å2": 22.6, "exfoliation_energy_meV_per_atom": 65, "layer_band_gap_eV": 1.97, "layer_gap_is_direct": true, "layer_valence_top_at": "K", "layer_conduction_bottom_at": "K", "layer_band_gap_hse06_eV": 2.32, "layer_band_gap_with_spin_orbit_eV": 1.71, "layer_ionisation_energy_eV": 5.96, "layer_electron_affinity_eV": 3.99, "layer_magnetic_order": "none", "layer_thickness_between_outermost_nuclei_Å": 3.12, "layer_strain_when_freed_percent": 0.0, "layer_spacing_in_the_crystal_Å": 6.25, "shortest_contact_between_layers_Å": 3.62}, "ground_state": {"method": "r²SCAN+rVV10", "program": "dft", "energy_above_hull_meV_per_atom": 0, "magnetic_order": "none"}, "notes_on_the_results": {"notes": ["Where the edges lie is less sure than the gap, since other valleys may come close.", "In HSE06, by the DFT code, at the same positions and without spin–orbit coupling, the layer's gap is 2.32 eV, direct or nearly so. The crystal's gap in HSE06 is 1.57 eV.", "In the DFT code's r²SCAN+rVV10, the layer's gap is 1.71 eV with spin–orbit coupling and 1.97 eV without."]}, "run_times": {"this_property": ["r²SCAN+rVV10 single point, 8 runs: from 3 s to 15 s (both of those: 6 atoms, 147 k-points) on 4 vCPUs, summing to 65 s.", "r²SCAN+rVV10 relaxation in a fixed cell (3 atoms, 49 k-points, cell with vacuum, 3 steps): 9 s on 4 vCPUs (AMD EPYC).", "r²SCAN+rVV10 single point with band energies, 4 runs (3 atoms, 49 k-points, cell with vacuum): from 8 s to 20 s (both of those: bands at 67 k-points) on 4 vCPUs, summing to 49 s.", "HSE06 single point with band energies, 2 runs: 17 s (6 atoms, 243 k-points, bands at 2 k-points) and 19 s (3 atoms, 98 k-points, bands at 3 k-points, cell with vacuum) on 16 vCPUs (AMD EPYC).", "r²SCAN+rVV10+SOC single point with band energies (3 atoms, 72 k-points, bands at 11 k-points, cell with vacuum): 15 s on 4 vCPUs (AMD EPYC).", "r²SCAN+rVV10+SOC single point with band energies (3 atoms, 72 k-points, with a search for the band edges, cell with vacuum): 13 s on 16 vCPUs (AMD EPYC).", "Together these used 22 vCPU-minutes."]}}